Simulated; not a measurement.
{"formula": "Ba6Au5Bi", "space_group": "Immm", "property": "plasma frequency and Fermi velocity", "method": {"name": "r²SCAN", "program": "The DFT code and BoltzTraP2 26.3.1", "known_error": "In our tests on 28 metals, its plasma frequencies missed the measured ones by 13% in the median and were mostly too high, most of all in the magnets Fe and FeSn, at 1.7 and 2.6 times the measured."}, "notes": ["BoltzTraP2 interpolated the bands from 5117 irreducible k-points. The sums over the Fermi surface are at 300 K, without spin–orbit coupling. The plasma frequency is Drude's, unscreened. All electrons are taken to have one mean free path λ, which isn't calculated. Correlations that make electrons heavier are left out."], "values": {"plasma_frequency_eV": 2.81, "rms_fermi_velocity_1e5_m_per_s": 3.71, "resistivity_times_mean_free_path_1e-16_ohm_m2": 25.2, "lowest_plasma_frequency_eV": 2.42, "highest_plasma_frequency_eV": 3.03, "resistivity_times_mean_free_path_along_best_axis_1e-16_ohm_m2": 21.8, "resistivity_times_mean_free_path_along_worst_axis_1e-16_ohm_m2": 36.1}, "structure": {"cell": {"a": 5.699, "b": 8.121, "c": 17.263}, "sites": [["Ba", "4g", 0, 0.2393, 0], ["Ba", "8l", 0, 0.2534, 0.3295], ["Au", "2b", 0, 0.5, 0.5], ["Au", "4i", 0, 0, 0.1676], ["Au", "4j", 0.5, 0, 0.3331], ["Bi", "2c", 0.5, 0.5, 0]], "relaxed_in": "r²SCAN", "starting_structure": "a calculated one from the Alexandria database"}, "ground_state": {"method": "r²SCAN", "program": "dft", "energy_above_hull_meV_per_atom": 56, "magnetic_order": "none"}, "notes_on_the_results": {"notes": ["The plasma frequency is 3.03 eV along a, 2.95 along b and 2.42 along c, with a root mean square of 2.81. On their own k-mesh, these sums have 0.73 states per eV and atom at the Fermi level.", "The resistivity times λ is 21.8 × 10⁻¹⁶ Ω m² along a, 21.9 along b and 36.1 along c, with a harmonic mean of 25.2."]}, "run_times": {"this_property": ["r²SCAN single point with band energies, 16 runs (12 atoms, 135 k-points): from 11 s (bands at 42 k-points) to 1.9 min (bands at 320 k-points) on 16 vCPUs (Intel Xeon), summing to 16 min.", "BoltzTraP2, band interpolation and Boltzmann transport, 5 runs (12 atoms): from 3 s (5 bands, 42 irreducible k-points) to 15 s (6 bands, 1,734 irreducible k-points) on 4 vCPUs (AMD EPYC), summing to 29 s.", "BoltzTraP2, band interpolation and Boltzmann transport (12 atoms, 6 bands, 5,117 irreducible k-points): 91 s on 32 vCPUs (AMD EPYC).", "Together these used 5.2 vCPU-hours."]}}